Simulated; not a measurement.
{"material": "amorphous Ti₀.₇Hf₀.₃O₂ on GaN", "family": "amorphous insulators on GaN and silicon carbide", "design": {"channel": "GaN", "host": "Ti", "guest": "Hf", "share": 0.3, "nitrogen": 0}, "what": "one periodic stack of amorphous Ti₀.₇Hf₀.₃O₂ and GaN(0001), with two interfaces", "formula": "Ga120Hf11Ti25H18N120O81", "method": "Quenched from the melt with the learned potential PET-MAD, and partly relaxed in r²SCAN with the channel's inner planes held. The barriers use this stack's line-up, HSE06 edges for the channel, and dielectric-dependent PBE0 edges for the vibrating glass. The channel is two mirrored halves, whose backs are capped with hydrogen and face each other across a gap.", "check_against_measurements": {"summary": "Barriers for holes were compared with 18 photoemission values from three groups, mostly of simple oxides on GaN. A change of insulator within one group's values was 0.63 eV off, against 1.03 eV for predicting no change, but among the metal oxides alone it was hardly better than predicting no change. Barriers for electrons failed the same check (1.6 eV off, no better than no change), and oxynitrides, the interface's own dipole and the other properties are unchecked.", "properties": {"barrier for holes": {"bar": "missed, with an error in a change of 0.63 eV, where 0.5 was allowed and predicting no change gives 1.03", "least_change_taken_as_resolved": "0.65 eV"}}, "failed": {"barrier for electrons": "an error in a change of 1.63 eV, against a bar of 0.50 and 1.60 for predicting no change"}}, "known_limit": "Against 12 measured cases on GaN and SiC, ten of this method's conduction edges were within about 0.8 eV, as often high as low. MgO's was about 3 eV too low, and that of an oxide of Al and Ti 1.5 eV too high. So a change in the barrier for electrons between insulators was no better than predicting none.", "caveats": ["By our own rule, a cell is partly crystallised if its cations' strongest Bragg peak is over half a perfect crystal's. Glassy ones have 0.15 to 0.4 of it, and some lie between.", "The hybrid's gaps of these glasses can miss those of real films by about 2 eV either way. Silica's is 9.9 eV against a measured 8.9 (Afanas'ev and Stesmans, 2000), and MgO's barriers on GaN are 2.3 eV for holes and 0.1 for electrons, against a measured 1.2 and 2.8 (Supardan and colleagues, 2019)."], "against_photoemission": "This very pair wasn't compared. In the check's TiO₂ on GaN, the insulator's conduction edge over the channel's valence edge is 0.53 eV above one group's measured value, and the barrier for holes is 0.34 eV above one group's measured value. This design may miss by another amount.", "quench_ps": 14.1, "partly_crystallised": false, "strongest_bragg_peak_of_the_cations": 0.249, "barriers_ev": {"electrons": 0.835, "holes": 0.926}, "r2scan_gap_at_one_k_point_ev": 2.422, "largest_force_left_ev_angstrom": 0.077, "structure_from_learned_potential": {"lattice_angstrom": [[9.567, 5.524, 0.0], [-9.567, 5.524, 0.0], [0.0, 0.0, 45.792]], "sites_fractional": [["Ga", 0.9982, 0.5023, 0.6125], ["Ga", 0.1647, 0.8327, 0.6135], ["Ga", 0.9994, 0.9995, 0.6121], ["Ga", 0.165, 0.3351, 0.612], ["Ga", 0.334, 0.6686, 0.6121], ["Ga", 0.332, 0.1642, 0.6146], ["Ga", 0.4961, 0.4975, 0.6119], ["Ga", 0.6657, 0.8335, 0.6123], ["Ga", 0.5031, 0.9995, 0.6142], ["Ga", 0.6668, 0.3341, 0.61], ["Ga", 0.8314, 0.6655, 0.6109], ["Ga", 0.8322, 0.1692, 0.6115], ["N", 0.1665, 0.6682, 0.5992], ["N", 0.3353, 0.9989, 0.6003], ["N", 0.1678, 0.1672, 0.5991], ["N", 0.331, 0.5007, 0.5986], ["N", 0.5009, 0.8352, 0.5982], ["N", 0.4962, 0.3298, 0.599], ["N", 0.6641, 0.6662, 0.5981], ["N", 0.833, 0.0008, 0.5989], ["N", 0.6643, 0.165, 0.5982], ["N", 0.8323, 0.5007, 0.5969], ["N", 0.9985, 0.8332, 0.5985], ["N", 0.9982, 0.3362, 0.5982], ["Ga", 0.1666, 0.667, 0.5563], ["Ga", 0.3341, 0.0, 0.5569], ["Ga", 0.1674, 0.1668, 0.5563], ["Ga", 0.333, 0.5003, 0.556], ["Ga", 0.5003, 0.834, 0.556], ["Ga", 0.4988, 0.3324, 0.5561], ["Ga", 0.6663, 0.6667, 0.5558], ["Ga", 0.8332, 0.9998, 0.556], ["Ga", 0.6659, 0.1656, 0.5557], ["Ga", 0.8337, 0.5003, 0.5552], ["Ga", 0.0001, 0.8334, 0.5559], ["Ga", 0.9998, 0.3341, 0.5558], ["N", 0.0, 0.5, 0.542], ["N", 0.1667, 0.8333, 0.542], ["N", 0.0, 0.0, 0.542], ["N", 0.1667, 0.3333, 0.542], ["N", 0.3333, 0.6667, 0.542], ["N", 0.3333, 0.1667, 0.542], ["N", 0.5, 0.5, 0.542], ["N", 0.6667, 0.8333, 0.542], ["N", 0.5, 0.0, 0.542], ["N", 0.6667, 0.3333, 0.542], ["N", 0.8333, 0.6667, 0.542], ["N", 0.8333, 0.1667, 0.542], ["Ga", 0.0, 0.5, 0.4993], ["Ga", 0.1667, 0.8333, 0.4993], ["Ga", 0.0, 0.0, 0.4993], ["Ga", 0.1667, 0.3333, 0.4993], ["Ga", 0.3333, 0.6667, 0.4993], ["Ga", 0.3333, 0.1667, 0.4993], ["Ga", 0.5, 0.5, 0.4993], ["Ga", 0.6667, 0.8333, 0.4993], ["Ga", 0.5, 0.0, 0.4993], ["Ga", 0.6667, 0.3333, 0.4993], ["Ga", 0.8333, 0.6667, 0.4993], ["Ga", 0.8333, 0.1667, 0.4993], ["N", 0.1667, 0.6667, 0.4853], ["N", 0.3333, 1.0, 0.4853], ["N", 0.1667, 0.1667, 0.4853], ["N", 0.3333, 0.5, 0.4853], ["N", 0.5, 0.8333, 0.4853], ["N", 0.5, 0.3333, 0.4853], ["N", 0.6667, 0.6667, 0.4853], ["N", 0.8333, 1.0, 0.4853], ["N", 0.6667, 0.1667, 0.4853], ["N", 0.8333, 0.5, 0.4853], ["N", 0.0, 0.8333, 0.4853], ["N", 1.0, 0.3333, 0.4853], ["Ga", 0.1667, 0.6667, 0.4426], ["Ga", 0.3333, 1.0, 0.4426], ["Ga", 0.1667, 0.1667, 0.4426], ["Ga", 0.3333, 0.5, 0.4426], ["Ga", 0.5, 0.8333, 0.4426], ["Ga", 0.5, 0.3333, 0.4426], ["Ga", 0.6667, 0.6667, 0.4426], ["Ga", 0.8333, 1.0, 0.4426], ["Ga", 0.6667, 0.1667, 0.4426], ["Ga", 0.8333, 0.5, 0.4426], ["Ga", 0.0, 0.8333, 0.4426], ["Ga", 1.0, 0.3333, 0.4426], ["N", 0.0, 0.5, 0.4286], ["N", 0.1667, 0.8333, 0.4286], ["N", 0.0, 0.0, 0.4286], ["N", 0.1667, 0.3333, 0.4286], ["N", 0.3333, 0.6667, 0.4286], ["N", 0.3333, 0.1667, 0.4286], ["N", 0.5, 0.5, 0.4286], ["N", 0.6667, 0.8333, 0.4286], ["N", 0.5, 0.0, 0.4286], ["N", 0.6667, 0.3333, 0.4286], ["N", 0.8333, 0.6667, 0.4286], ["N", 0.8333, 0.1667, 0.4286], ["Ga", 0.0, 0.5, 0.3858], ["Ga", 0.1667, 0.8333, 0.3858], ["Ga", 0.0, 0.0, 0.3858], ["Ga", 0.1667, 0.3333, 0.3858], ["Ga", 0.3333, 0.6667, 0.3858], ["Ga", 0.3333, 0.1667, 0.3858], ["Ga", 0.5, 0.5, 0.3858], ["Ga", 0.6667, 0.8333, 0.3858], ["Ga", 0.5, 0.0, 0.3858], ["Ga", 0.6667, 0.3333, 0.3858], ["Ga", 0.8333, 0.6667, 0.3858], ["Ga", 0.8333, 0.1667, 0.3858], ["N", 0.1667, 0.6667, 0.3719], ["N", 0.3333, 1.0, 0.3719], ["N", 0.1667, 0.1667, 0.3719], ["N", 0.3333, 0.5, 0.3719], ["N", 0.5, 0.8333, 0.3719], ["N", 0.5, 0.3333, 0.3719], ["N", 0.6667, 0.6667, 0.3719], ["N", 0.8333, 1.0, 0.3719], ["N", 0.6667, 0.1667, 0.3719], ["N", 0.8333, 0.5, 0.3719], ["N", 0.0, 0.8333, 0.3719], ["N", 1.0, 0.3333, 0.3719], ["H", 0.3333, 1.0, 0.3496], ["H", 0.1667, 0.1667, 0.3496], ["H", 0.3333, 0.5, 0.3496], ["H", 0.5, 0.8333, 0.3496], ["H", 0.6667, 0.6667, 0.3496], ["H", 0.6667, 0.1667, 0.3496], ["H", 0.8333, 0.5, 0.3496], ["H", 0.0, 0.8333, 0.3496], ["H", 1.0, 0.3333, 0.3496], ["Ga", 0.0012, 0.5012, 0.0005], ["Ga", 0.1701, 0.8387, 0.9994], ["Ga", 0.9996, 0.9997, 0.9998], ["Ga", 0.1676, 0.3311, 0.003], ["Ga", 0.3322, 0.6648, 0.0012], ["Ga", 0.3389, 0.1695, 0.9994], ["Ga", 0.4993, 0.5, 0.0002], ["Ga", 0.6624, 0.8301, 0.9991], ["Ga", 0.5054, 0.0032, 0.9979], ["Ga", 0.6698, 0.3377, 0.0006], ["Ga", 0.8386, 0.6691, 0.001], ["Ga", 0.8348, 0.1686, 0.0023], ["N", 0.1678, 0.6701, 0.0135], ["N", 0.3396, 0.0029, 0.0131], ["N", 0.1684, 0.1635, 0.0139], ["N", 0.3348, 0.4997, 0.0151], ["N", 0.4986, 0.8335, 0.0136], ["N", 0.5029, 0.3374, 0.0148], ["N", 0.6682, 0.6668, 0.0131], ["N", 0.8296, 0.9957, 0.0137], ["N", 0.668, 0.1698, 0.014], ["N", 0.8373, 0.5022, 0.0148], ["N", 0.0034, 0.8373, 0.0147], ["N", 0.0016, 0.3356, 0.0154], ["Ga", 0.1666, 0.6674, 0.0565], ["Ga", 0.3346, 0.0005, 0.0559], ["Ga", 0.1671, 0.1654, 0.0567], ["Ga", 0.3342, 0.5002, 0.0573], ["Ga", 0.5002, 0.834, 0.0563], ["Ga", 0.5003, 0.334, 0.0568], ["Ga", 0.6669, 0.6667, 0.0563], ["Ga", 0.8328, 0.9986, 0.0565], ["Ga", 0.6661, 0.1669, 0.0566], ["Ga", 0.8339, 0.5001, 0.057], ["Ga", 0.0009, 0.8341, 0.0568], ["Ga", 0.0001, 0.3341, 0.0574], ["N", 0.0, 0.5, 0.0707], ["N", 0.1667, 0.8333, 0.0707], ["N", 0.0, 0.0, 0.0707], ["N", 0.1667, 0.3333, 0.0707], ["N", 0.3333, 0.6667, 0.0707], ["N", 0.3333, 0.1667, 0.0707], ["N", 0.5, 0.5, 0.0707], ["N", 0.6667, 0.8333, 0.0707], ["N", 0.5, 0.0, 0.0707], ["N", 0.6667, 0.3333, 0.0707], ["N", 0.8333, 0.6667, 0.0707], ["N", 0.8333, 0.1667, 0.0707], ["Ga", 0.0, 0.5, 0.1134], ["Ga", 0.1667, 0.8333, 0.1134], ["Ga", 0.0, 0.0, 0.1134], ["Ga", 0.1667, 0.3333, 0.1134], ["Ga", 0.3333, 0.6667, 0.1134], ["Ga", 0.3333, 0.1667, 0.1134], ["Ga", 0.5, 0.5, 0.1134], ["Ga", 0.6667, 0.8333, 0.1134], ["Ga", 0.5, 0.0, 0.1134], ["Ga", 0.6667, 0.3333, 0.1134], ["Ga", 0.8333, 0.6667, 0.1134], ["Ga", 0.8333, 0.1667, 0.1134], ["N", 0.1667, 0.6667, 0.1274], ["N", 0.3333, 1.0, 0.1274], ["N", 0.1667, 0.1667, 0.1274], ["N", 0.3333, 0.5, 0.1274], ["N", 0.5, 0.8333, 0.1274], ["N", 0.5, 0.3333, 0.1274], ["N", 0.6667, 0.6667, 0.1274], ["N", 0.8333, 1.0, 0.1274], ["N", 0.6667, 0.1667, 0.1274], ["N", 0.8333, 0.5, 0.1274], ["N", 0.0, 0.8333, 0.1274], ["N", 1.0, 0.3333, 0.1274], ["Ga", 0.1667, 0.6667, 0.1701], ["Ga", 0.3333, 1.0, 0.1701], ["Ga", 0.1667, 0.1667, 0.1701], ["Ga", 0.3333, 0.5, 0.1701], ["Ga", 0.5, 0.8333, 0.1701], ["Ga", 0.5, 0.3333, 0.1701], ["Ga", 0.6667, 0.6667, 0.1701], ["Ga", 0.8333, 1.0, 0.1701], ["Ga", 0.6667, 0.1667, 0.1701], ["Ga", 0.8333, 0.5, 0.1701], ["Ga", 0.0, 0.8333, 0.1701], ["Ga", 1.0, 0.3333, 0.1701], ["N", 0.0, 0.5, 0.1841], ["N", 0.1667, 0.8333, 0.1841], ["N", 0.0, 0.0, 0.1841], ["N", 0.1667, 0.3333, 0.1841], ["N", 0.3333, 0.6667, 0.1841], ["N", 0.3333, 0.1667, 0.1841], ["N", 0.5, 0.5, 0.1841], ["N", 0.6667, 0.8333, 0.1841], ["N", 0.5, 0.0, 0.1841], ["N", 0.6667, 0.3333, 0.1841], ["N", 0.8333, 0.6667, 0.1841], ["N", 0.8333, 0.1667, 0.1841], ["Ga", 0.0, 0.5, 0.2269], ["Ga", 0.1667, 0.8333, 0.2269], ["Ga", 0.0, 0.0, 0.2269], ["Ga", 0.1667, 0.3333, 0.2269], ["Ga", 0.3333, 0.6667, 0.2269], ["Ga", 0.3333, 0.1667, 0.2269], ["Ga", 0.5, 0.5, 0.2269], ["Ga", 0.6667, 0.8333, 0.2269], ["Ga", 0.5, 0.0, 0.2269], ["Ga", 0.6667, 0.3333, 0.2269], ["Ga", 0.8333, 0.6667, 0.2269], ["Ga", 0.8333, 0.1667, 0.2269], ["N", 0.1667, 0.6667, 0.2408], ["N", 0.3333, 1.0, 0.2408], ["N", 0.1667, 0.1667, 0.2408], ["N", 0.3333, 0.5, 0.2408], ["N", 0.5, 0.8333, 0.2408], ["N", 0.5, 0.3333, 0.2408], ["N", 0.6667, 0.6667, 0.2408], ["N", 0.8333, 1.0, 0.2408], ["N", 0.6667, 0.1667, 0.2408], ["N", 0.8333, 0.5, 0.2408], ["N", 0.0, 0.8333, 0.2408], ["N", 1.0, 0.3333, 0.2408], ["H", 0.3333, 1.0, 0.2631], ["H", 0.1667, 0.1667, 0.2631], ["H", 0.3333, 0.5, 0.2631], ["H", 0.5, 0.8333, 0.2631], ["H", 0.6667, 0.6667, 0.2631], ["H", 0.6667, 0.1667, 0.2631], ["H", 0.8333, 0.5, 0.2631], ["H", 0.0, 0.8333, 0.2631], ["H", 1.0, 0.3333, 0.2631], ["Hf", 0.6412, 0.6409, 0.6731], ["O", 0.8281, 0.3609, 0.697], ["O", 0.7938, 0.8624, 0.7402], ["O", 0.5435, 0.0003, 0.6554], ["Hf", 0.6011, 0.4912, 0.8814], ["O", 0.0208, 0.9732, 0.7683], ["Ti", 0.9772, 0.6048, 0.7651], ["Ti", 0.763, 0.271, 0.8799], ["Hf", 0.097, 0.5922, 0.8359], ["O", 0.5448, 0.7087, 0.7018], ["O", 0.8791, 0.6834, 0.9619], ["O", 0.6725, 0.91, 0.7949], ["O", 0.1374, 0.3281, 0.6514], ["O", 0.7004, 0.5344, 0.7011], ["O", 0.2664, 0.9718, 0.7795], ["O", 0.9496, 0.9251, 0.8542], ["Ti", 0.8741, 0.2889, 0.73], ["O", 0.7241, 0.2965, 0.8051], ["O", 0.8108, 0.63, 0.8604], ["O", 0.6083, 0.7868, 0.9591], ["O", 0.2561, 0.5227, 0.9101], ["O", 0.0038, 0.0115, 0.6532], ["O", 0.2717, 0.5113, 0.7225], ["O", 0.1437, 0.8538, 0.6528], ["O", 0.0269, 0.2974, 0.9152], ["O", 0.4628, 0.326, 0.9037], ["Ti", 0.2613, 0.917, 0.8184], ["O", 0.1647, 0.1641, 0.6959], ["Ti", 0.5829, 0.2098, 0.7747], ["O", 0.1161, 0.7834, 0.8525], ["O", 0.2754, 0.3, 0.8091], ["O", 0.9842, 0.85, 0.702], ["O", 0.4634, 0.8015, 0.9131], ["Ti", 0.8221, 0.4882, 0.6703], ["Ti", 0.2262, 0.3236, 0.7209], ["O", 0.1163, 0.2467, 0.8641], ["Ti", 0.9771, 0.7884, 0.8749], ["O", 0.6814, 0.3774, 0.9613], ["Ti", 0.3829, 0.187, 0.693], ["O", 0.4866, 0.5009, 0.958], ["O", 0.5467, 0.0107, 0.9589], ["Hf", 0.3294, 0.8962, 0.7412], ["O", 0.9916, 0.4463, 0.869], ["Hf", 0.2283, 0.1375, 0.7828], ["O", 0.8376, 0.1814, 0.7666], ["O", 0.1886, 0.0465, 0.8249], ["O", 0.1714, 0.8704, 0.9598], ["Hf", 0.6135, 0.4638, 0.741], ["O", 0.7414, 0.109, 0.7077], ["O", 0.5148, 0.046, 0.7574], ["Hf", 0.7402, 0.4818, 0.824], ["Hf", 0.0012, 0.1787, 0.6735], ["Hf", 0.8422, 0.0042, 0.7729], ["O", 0.9754, 0.4584, 0.7488], ["Ti", 0.4713, 0.6526, 0.9388], ["O", 0.8396, 0.6358, 0.7499], ["Ti", 0.8485, 0.5222, 0.9343], ["O", 0.4422, 0.2567, 0.7725], ["O", 0.0205, 0.2757, 0.7131], ["O", 0.6797, 0.3567, 0.8619], ["O", 0.0104, 0.4995, 0.9593], ["O", 0.5048, 0.8129, 0.852], ["Hf", 0.4741, 0.8189, 0.8075], ["O", 0.805, 0.6419, 0.6511], ["Ti", 0.0579, 0.0936, 0.8403], ["Ti", 0.4258, 0.6592, 0.7345], ["O", 0.5427, 0.1906, 0.6954], ["O", 0.6289, 0.1136, 0.8991], ["Ti", 0.1366, 0.4513, 0.9427], ["O", 0.4417, 0.992, 0.8213], ["O", 0.6985, 0.5307, 0.9196], ["O", 0.3946, 0.8202, 0.7081], ["O", 0.9884, 0.9935, 0.9586], ["O", 0.6865, 0.3278, 0.7462], ["Ti", 0.61, 0.9831, 0.9252], ["O", 0.8177, 0.1981, 0.8483], ["O", 0.3195, 0.142, 0.6552], ["O", 0.9575, 0.1164, 0.8096], ["O", 0.1835, 0.2524, 0.7551], ["O", 0.9757, 0.681, 0.9118], ["O", 0.3557, 0.7036, 0.6518], ["O", 0.3962, 0.7672, 0.7623], ["O", 0.2747, 0.0083, 0.7098], ["Ti", 0.5168, 0.3561, 0.9415], ["O", 0.6494, 0.495, 0.7874], ["Ti", 0.4171, 0.6899, 0.8788], ["O", 0.4279, 0.6239, 0.8094], ["Ti", 0.4888, 0.8215, 0.6743], ["O", 0.1541, 0.324, 0.963], ["O", 0.5198, 0.6142, 0.8949], ["Ti", 0.9358, 0.8297, 0.7399], ["O", 0.0409, 0.9247, 0.9045], ["O", 0.8294, 0.3789, 0.9127], ["O", 0.4969, 0.5569, 0.7551], ["O", 0.8328, 0.1697, 0.6521], ["O", 0.6924, 0.336, 0.6501], ["Hf", 0.4518, 0.4693, 0.8003], ["Ti", 0.8745, 0.2479, 0.8114], ["O", 0.4172, 0.3452, 0.7161], ["Ti", 0.0215, 0.8396, 0.9398], ["O", 0.9776, 0.5291, 0.6516], ["Ti", 0.9413, 0.1188, 0.9373], ["O", 0.5539, 0.4778, 0.8378], ["O", 0.026, 0.4108, 0.8122], ["O", 0.2457, 0.7414, 0.8101], ["O", 0.3849, 0.2106, 0.961], ["O", 0.7875, 0.0024, 0.9179], ["O", 0.4941, 0.4939, 0.6518], ["O", 0.2497, 0.5709, 0.8573], ["O", 0.8566, 0.1658, 0.9629], ["Ti", 0.1218, 0.3985, 0.8803], ["O", 0.9417, 0.5956, 0.8067], ["Ti", 0.1237, 0.9641, 0.6771], ["Ti", 0.6861, 0.1726, 0.6784], ["O", 0.6503, 0.8141, 0.6528], ["O", 0.3158, 0.6197, 0.9612], ["O", 0.1133, 0.7584, 0.7485]]}, "structure_after_r2scan": {"lattice_angstrom": [[9.567, 5.524, 0.0], [-9.567, 5.524, 0.0], [0.0, 0.0, 45.792]], "sites_fractional": [["Ga", 0.9991, 0.5028, 0.6126], ["Ga", 0.1654, 0.8336, 0.6136], ["Ga", 0.0001, 0.0002, 0.6122], ["Ga", 0.1657, 0.3352, 0.6121], ["Ga", 0.3347, 0.6688, 0.6123], ["Ga", 0.3327, 0.1644, 0.6146], ["Ga", 0.4972, 0.498, 0.6121], ["Ga", 0.6665, 0.8337, 0.6123], ["Ga", 0.5043, 0.9995, 0.6141], ["Ga", 0.6678, 0.3343, 0.6103], ["Ga", 0.8321, 0.6655, 0.6109], ["Ga", 0.8334, 0.1695, 0.6113], ["N", 0.1673, 0.669, 0.5993], ["N", 0.3363, 0.9993, 0.6003], ["N", 0.1686, 0.1674, 0.5991], ["N", 0.332, 0.5011, 0.5987], ["N", 0.5016, 0.8351, 0.5982], ["N", 0.4973, 0.3303, 0.5991], ["N", 0.6649, 0.6664, 0.598], ["N", 0.8338, 0.0011, 0.5988], ["N", 0.6653, 0.1656, 0.5982], ["N", 0.8332, 0.5008, 0.597], ["N", 0.9993, 0.8338, 0.5986], ["N", 0.9994, 0.337, 0.5982], ["Ga", 0.1667, 0.6672, 0.5564], ["Ga", 0.3342, 0.0001, 0.557], ["Ga", 0.1674, 0.1669, 0.5564], ["Ga", 0.3331, 0.5003, 0.5561], ["Ga", 0.5004, 0.834, 0.556], ["Ga", 0.499, 0.3325, 0.5562], ["Ga", 0.6664, 0.6668, 0.5558], ["Ga", 0.8333, 0.9998, 0.5561], ["Ga", 0.666, 0.1658, 0.5558], ["Ga", 0.8337, 0.5003, 0.5553], ["Ga", 0.0001, 0.8335, 0.556], ["Ga", 0.0, 0.3343, 0.5559], ["N", 0.0, 0.5, 0.542], ["N", 0.1667, 0.8333, 0.542], ["N", 0.0, 0.0, 0.542], ["N", 0.1667, 0.3333, 0.542], ["N", 0.3333, 0.6667, 0.542], ["N", 0.3333, 0.1667, 0.542], ["N", 0.5, 0.5, 0.542], ["N", 0.6667, 0.8333, 0.542], ["N", 0.5, 0.0, 0.542], ["N", 0.6667, 0.3333, 0.542], ["N", 0.8333, 0.6667, 0.542], ["N", 0.8333, 0.1667, 0.542], ["Ga", 0.0, 0.5, 0.4993], ["Ga", 0.1667, 0.8333, 0.4993], ["Ga", 0.0, 0.0, 0.4993], ["Ga", 0.1667, 0.3333, 0.4993], ["Ga", 0.3333, 0.6667, 0.4993], ["Ga", 0.3333, 0.1667, 0.4993], ["Ga", 0.5, 0.5, 0.4993], ["Ga", 0.6667, 0.8333, 0.4993], ["Ga", 0.5, 0.0, 0.4993], ["Ga", 0.6667, 0.3333, 0.4993], ["Ga", 0.8333, 0.6667, 0.4993], ["Ga", 0.8333, 0.1667, 0.4993], ["N", 0.1667, 0.6667, 0.4853], ["N", 0.3333, 1.0, 0.4853], ["N", 0.1667, 0.1667, 0.4853], ["N", 0.3333, 0.5, 0.4853], ["N", 0.5, 0.8333, 0.4853], ["N", 0.5, 0.3333, 0.4853], ["N", 0.6667, 0.6667, 0.4853], ["N", 0.8333, 1.0, 0.4853], ["N", 0.6667, 0.1667, 0.4853], ["N", 0.8333, 0.5, 0.4853], ["N", 0.0, 0.8333, 0.4853], ["N", 1.0, 0.3333, 0.4853], ["Ga", 0.1667, 0.6667, 0.4426], ["Ga", 0.3333, 1.0, 0.4426], ["Ga", 0.1667, 0.1667, 0.4426], ["Ga", 0.3333, 0.5, 0.4426], ["Ga", 0.5, 0.8333, 0.4426], ["Ga", 0.5, 0.3333, 0.4426], ["Ga", 0.6667, 0.6667, 0.4426], ["Ga", 0.8333, 1.0, 0.4426], ["Ga", 0.6667, 0.1667, 0.4426], ["Ga", 0.8333, 0.5, 0.4426], ["Ga", 0.0, 0.8333, 0.4426], ["Ga", 1.0, 0.3333, 0.4426], ["N", 0.0, 0.5, 0.4286], ["N", 0.1667, 0.8333, 0.4286], ["N", 0.0, 0.0, 0.4286], ["N", 0.1667, 0.3333, 0.4286], ["N", 0.3333, 0.6667, 0.4286], ["N", 0.3333, 0.1667, 0.4286], ["N", 0.5, 0.5, 0.4286], ["N", 0.6667, 0.8333, 0.4286], ["N", 0.5, 0.0, 0.4286], ["N", 0.6667, 0.3333, 0.4286], ["N", 0.8333, 0.6667, 0.4286], ["N", 0.8333, 0.1667, 0.4286], ["Ga", 0.0, 0.5, 0.3858], ["Ga", 0.1667, 0.8333, 0.3858], ["Ga", 0.0, 0.0, 0.3858], ["Ga", 0.1667, 0.3333, 0.3858], ["Ga", 0.3333, 0.6667, 0.3858], ["Ga", 0.3333, 0.1667, 0.3858], ["Ga", 0.5, 0.5, 0.3858], ["Ga", 0.6667, 0.8333, 0.3858], ["Ga", 0.5, 0.0, 0.3858], ["Ga", 0.6667, 0.3333, 0.3858], ["Ga", 0.8333, 0.6667, 0.3858], ["Ga", 0.8333, 0.1667, 0.3858], ["N", 0.1667, 0.6667, 0.3719], ["N", 0.3333, 1.0, 0.3719], ["N", 0.1667, 0.1667, 0.3719], ["N", 0.3333, 0.5, 0.3719], ["N", 0.5, 0.8333, 0.3719], ["N", 0.5, 0.3333, 0.3719], ["N", 0.6667, 0.6667, 0.3719], ["N", 0.8333, 1.0, 0.3719], ["N", 0.6667, 0.1667, 0.3719], ["N", 0.8333, 0.5, 0.3719], ["N", 0.0, 0.8333, 0.3719], ["N", 1.0, 0.3333, 0.3719], ["H", 0.3333, 1.0, 0.3496], ["H", 0.1667, 0.1667, 0.3496], ["H", 0.3333, 0.5, 0.3496], ["H", 0.5, 0.8333, 0.3496], ["H", 0.6667, 0.6667, 0.3496], ["H", 0.6667, 0.1667, 0.3496], ["H", 0.8333, 0.5, 0.3496], ["H", 0.0, 0.8333, 0.3496], ["H", 1.0, 0.3333, 0.3496], ["Ga", 0.9996, 0.4995, 0.0004], ["Ga", 0.1685, 0.8369, 0.9991], ["Ga", 0.9976, 0.9978, 0.9996], ["Ga", 0.1666, 0.3301, 0.0029], ["Ga", 0.3304, 0.6629, 0.001], ["Ga", 0.3366, 0.1674, 0.9995], ["Ga", 0.498, 0.4983, 0.0002], ["Ga", 0.6606, 0.828, 0.9991], ["Ga", 0.5041, 0.0012, 0.9978], ["Ga", 0.6679, 0.336, 0.0007], ["Ga", 0.8369, 0.6675, 0.0009], ["Ga", 0.8336, 0.1666, 0.0023], ["N", 0.1664, 0.6685, 0.0134], ["N", 0.3381, 0.001, 0.0129], ["N", 0.1664, 0.162, 0.0139], ["N", 0.3338, 0.4985, 0.0151], ["N", 0.4971, 0.8316, 0.0135], ["N", 0.5011, 0.3355, 0.0148], ["N", 0.6668, 0.6651, 0.0132], ["N", 0.8284, 0.994, 0.0137], ["N", 0.6668, 0.1682, 0.0138], ["N", 0.8358, 0.5008, 0.0147], ["N", 0.0022, 0.8357, 0.0145], ["N", 0.0006, 0.3343, 0.0153], ["Ga", 0.1665, 0.6673, 0.0563], ["Ga", 0.3344, 0.0002, 0.0558], ["Ga", 0.1668, 0.1653, 0.0566], ["Ga", 0.334, 0.5001, 0.0573], ["Ga", 0.4998, 0.8337, 0.0563], ["Ga", 0.5001, 0.3338, 0.0568], ["Ga", 0.6667, 0.6665, 0.0563], ["Ga", 0.8326, 0.9984, 0.0565], ["Ga", 0.6659, 0.1667, 0.0565], ["Ga", 0.8337, 0.5, 0.0569], ["Ga", 0.0007, 0.834, 0.0566], ["Ga", 0.0, 0.334, 0.0573], ["N", 0.0, 0.5, 0.0707], ["N", 0.1667, 0.8333, 0.0707], ["N", 0.0, 0.0, 0.0707], ["N", 0.1667, 0.3333, 0.0707], ["N", 0.3333, 0.6667, 0.0707], ["N", 0.3333, 0.1667, 0.0707], ["N", 0.5, 0.5, 0.0707], ["N", 0.6667, 0.8333, 0.0707], ["N", 0.5, 0.0, 0.0707], ["N", 0.6667, 0.3333, 0.0707], ["N", 0.8333, 0.6667, 0.0707], ["N", 0.8333, 0.1667, 0.0707], ["Ga", 0.0, 0.5, 0.1134], ["Ga", 0.1667, 0.8333, 0.1134], ["Ga", 0.0, 0.0, 0.1134], ["Ga", 0.1667, 0.3333, 0.1134], ["Ga", 0.3333, 0.6667, 0.1134], ["Ga", 0.3333, 0.1667, 0.1134], ["Ga", 0.5, 0.5, 0.1134], ["Ga", 0.6667, 0.8333, 0.1134], ["Ga", 0.5, 0.0, 0.1134], ["Ga", 0.6667, 0.3333, 0.1134], ["Ga", 0.8333, 0.6667, 0.1134], ["Ga", 0.8333, 0.1667, 0.1134], ["N", 0.1667, 0.6667, 0.1274], ["N", 0.3333, 1.0, 0.1274], ["N", 0.1667, 0.1667, 0.1274], ["N", 0.3333, 0.5, 0.1274], ["N", 0.5, 0.8333, 0.1274], ["N", 0.5, 0.3333, 0.1274], ["N", 0.6667, 0.6667, 0.1274], ["N", 0.8333, 1.0, 0.1274], ["N", 0.6667, 0.1667, 0.1274], ["N", 0.8333, 0.5, 0.1274], ["N", 0.0, 0.8333, 0.1274], ["N", 1.0, 0.3333, 0.1274], ["Ga", 0.1667, 0.6667, 0.1701], ["Ga", 0.3333, 1.0, 0.1701], ["Ga", 0.1667, 0.1667, 0.1701], ["Ga", 0.3333, 0.5, 0.1701], ["Ga", 0.5, 0.8333, 0.1701], ["Ga", 0.5, 0.3333, 0.1701], ["Ga", 0.6667, 0.6667, 0.1701], ["Ga", 0.8333, 1.0, 0.1701], ["Ga", 0.6667, 0.1667, 0.1701], ["Ga", 0.8333, 0.5, 0.1701], ["Ga", 0.0, 0.8333, 0.1701], ["Ga", 1.0, 0.3333, 0.1701], ["N", 0.0, 0.5, 0.1841], ["N", 0.1667, 0.8333, 0.1841], ["N", 0.0, 0.0, 0.1841], ["N", 0.1667, 0.3333, 0.1841], ["N", 0.3333, 0.6667, 0.1841], ["N", 0.3333, 0.1667, 0.1841], ["N", 0.5, 0.5, 0.1841], ["N", 0.6667, 0.8333, 0.1841], ["N", 0.5, 0.0, 0.1841], ["N", 0.6667, 0.3333, 0.1841], ["N", 0.8333, 0.6667, 0.1841], ["N", 0.8333, 0.1667, 0.1841], ["Ga", 0.0, 0.5, 0.2269], ["Ga", 0.1667, 0.8333, 0.2269], ["Ga", 0.0, 0.0, 0.2269], ["Ga", 0.1667, 0.3333, 0.2269], ["Ga", 0.3333, 0.6667, 0.2269], ["Ga", 0.3333, 0.1667, 0.2269], ["Ga", 0.5, 0.5, 0.2269], ["Ga", 0.6667, 0.8333, 0.2269], ["Ga", 0.5, 0.0, 0.2269], ["Ga", 0.6667, 0.3333, 0.2269], ["Ga", 0.8333, 0.6667, 0.2269], ["Ga", 0.8333, 0.1667, 0.2269], ["N", 0.1667, 0.6667, 0.2408], ["N", 0.3333, 1.0, 0.2408], ["N", 0.1667, 0.1667, 0.2408], ["N", 0.3333, 0.5, 0.2408], ["N", 0.5, 0.8333, 0.2408], ["N", 0.5, 0.3333, 0.2408], ["N", 0.6667, 0.6667, 0.2408], ["N", 0.8333, 1.0, 0.2408], ["N", 0.6667, 0.1667, 0.2408], ["N", 0.8333, 0.5, 0.2408], ["N", 0.0, 0.8333, 0.2408], ["N", 1.0, 0.3333, 0.2408], ["H", 0.3333, 1.0, 0.2631], ["H", 0.1667, 0.1667, 0.2631], ["H", 0.3333, 0.5, 0.2631], ["H", 0.5, 0.8333, 0.2631], ["H", 0.6667, 0.6667, 0.2631], ["H", 0.6667, 0.1667, 0.2631], ["H", 0.8333, 0.5, 0.2631], ["H", 0.0, 0.8333, 0.2631], ["H", 1.0, 0.3333, 0.2631], ["Hf", 0.6442, 0.6429, 0.6731], ["O", 0.827, 0.3577, 0.6972], ["O", 0.7855, 0.8521, 0.7398], ["O", 0.5462, 0.9992, 0.6548], ["Hf", 0.5892, 0.4796, 0.8812], ["O", 0.0131, 0.9681, 0.7676], ["Ti", 0.9761, 0.6016, 0.7657], ["Ti", 0.7557, 0.2637, 0.8797], ["Hf", 0.0847, 0.5792, 0.8361], ["O", 0.5425, 0.7063, 0.7013], ["O", 0.8697, 0.6777, 0.9615], ["O", 0.6559, 0.8938, 0.7937], ["O", 0.1381, 0.3271, 0.6514], ["O", 0.7052, 0.5386, 0.7011], ["O", 0.2607, 0.9636, 0.7796], ["O", 0.9382, 0.9149, 0.8543], ["Ti", 0.8744, 0.2827, 0.7296], ["O", 0.7143, 0.289, 0.8045], ["O", 0.7992, 0.6213, 0.8601], ["O", 0.6052, 0.7804, 0.9595], ["O", 0.2453, 0.5147, 0.9098], ["O", 0.0047, 0.0135, 0.6532], ["O", 0.2705, 0.5101, 0.7209], ["O", 0.1442, 0.8551, 0.6528], ["O", 0.0191, 0.2887, 0.9156], ["O", 0.4528, 0.316, 0.9039], ["Ti", 0.2475, 0.9011, 0.8183], ["O", 0.1654, 0.1642, 0.6959], ["Ti", 0.5748, 0.2089, 0.774], ["O", 0.1037, 0.7693, 0.8525], ["O", 0.2588, 0.283, 0.8104], ["O", 0.9813, 0.8497, 0.7016], ["O", 0.4582, 0.7933, 0.9129], ["Ti", 0.824, 0.4884, 0.6706], ["Ti", 0.2321, 0.3242, 0.7208], ["O", 0.1044, 0.2343, 0.8645], ["Ti", 0.9659, 0.7779, 0.8748], ["O", 0.6749, 0.3724, 0.9613], ["Ti", 0.3847, 0.185, 0.6929], ["O", 0.4823, 0.4951, 0.9583], ["O", 0.543, 0.006, 0.9587], ["Hf", 0.3251, 0.8916, 0.7409], ["O", 0.9795, 0.4333, 0.8692], ["Hf", 0.2183, 0.1265, 0.7832], ["O", 0.8304, 0.171, 0.7658], ["O", 0.1715, 0.0285, 0.8244], ["O", 0.1646, 0.8611, 0.9594], ["Hf", 0.6178, 0.4718, 0.741], ["O", 0.7459, 0.1068, 0.7069], ["O", 0.5076, 0.0447, 0.7568], ["Hf", 0.7302, 0.4741, 0.8237], ["Hf", 0.0022, 0.1798, 0.6738], ["Hf", 0.8288, 0.9917, 0.7729], ["O", 0.9648, 0.4507, 0.7497], ["Ti", 0.4678, 0.6478, 0.9392], ["O", 0.838, 0.6333, 0.7509], ["Ti", 0.8389, 0.5133, 0.9342], ["O", 0.432, 0.2521, 0.7747], ["O", 0.0224, 0.2753, 0.7135], ["O", 0.6727, 0.3494, 0.8618], ["O", 0.0048, 0.4948, 0.9593], ["O", 0.4978, 0.7926, 0.8515], ["Hf", 0.4583, 0.7997, 0.8074], ["O", 0.8061, 0.6409, 0.6509], ["Ti", 0.0471, 0.0828, 0.8401], ["Ti", 0.4232, 0.6557, 0.7342], ["O", 0.5414, 0.1821, 0.6947], ["O", 0.6176, 0.106, 0.8983], ["Ti", 0.1298, 0.4449, 0.9427], ["O", 0.4254, 0.9684, 0.8229], ["O", 0.6898, 0.5216, 0.9189], ["O", 0.3965, 0.8229, 0.7076], ["O", 0.9827, 0.9868, 0.9586], ["O", 0.6741, 0.3258, 0.7454], ["Ti", 0.6005, 0.9772, 0.9245], ["O", 0.8059, 0.1878, 0.8481], ["O", 0.3205, 0.1434, 0.6551], ["O", 0.9424, 0.1023, 0.8096], ["O", 0.1904, 0.253, 0.755], ["O", 0.9664, 0.6721, 0.9116], ["O", 0.3558, 0.7018, 0.6519], ["O", 0.3872, 0.7609, 0.7617], ["O", 0.2719, 0.0066, 0.7096], ["Ti", 0.5089, 0.3488, 0.9415], ["O", 0.6427, 0.4922, 0.7874], ["Ti", 0.4066, 0.6775, 0.8791], ["O", 0.4081, 0.6037, 0.8079], ["Ti", 0.4892, 0.8202, 0.6743], ["O", 0.154, 0.3225, 0.963], ["O", 0.5085, 0.6019, 0.8957], ["Ti", 0.9317, 0.8255, 0.7395], ["O", 0.0304, 0.9153, 0.9043], ["O", 0.8209, 0.3692, 0.9132], ["O", 0.4893, 0.551, 0.7545], ["O", 0.8362, 0.1718, 0.6517], ["O", 0.6933, 0.3364, 0.6503], ["Hf", 0.4371, 0.4508, 0.8001], ["Ti", 0.8621, 0.2362, 0.8112], ["O", 0.4206, 0.3433, 0.7156], ["Ti", 0.0142, 0.831, 0.9396], ["O", 0.978, 0.5276, 0.6517], ["Ti", 0.9338, 0.1096, 0.9371], ["O", 0.54, 0.4636, 0.8376], ["O", 0.0128, 0.3992, 0.8121], ["O", 0.2281, 0.7242, 0.8087], ["O", 0.3769, 0.2034, 0.9609], ["O", 0.7771, 0.9951, 0.9181], ["O", 0.4975, 0.4962, 0.6519], ["O", 0.238, 0.5592, 0.8573], ["O", 0.8562, 0.1621, 0.9631], ["Ti", 0.1112, 0.3871, 0.8805], ["O", 0.931, 0.5863, 0.807], ["Ti", 0.1231, 0.9645, 0.6773], ["Ti", 0.688, 0.1715, 0.6779], ["O", 0.6533, 0.8149, 0.6527], ["O", 0.3115, 0.6153, 0.9611], ["O", 0.1087, 0.7542, 0.7477]]}, "definitions": "The barrier for holes is the channel's valence edge less the insulator's, and that for electrons is the insulator's conduction edge less the channel's. By our own rule, the glass's valence edge passes over one filled level for every 20 anions, which in oxides usually puts it 0.2 to 0.7 eV under the highest, and with nitrogen can put it further. Its conduction edge passes over up to as many empty levels that are spread over fewer than ten atoms.", "run_times": ["r²SCAN and HSE06 on the channel's crystal (4 atoms): 11 s on 16 vCPUs (Intel Xeon).", "melt, quench and vibrations of the glass with PET-MAD, 6 runs (102 atoms): 1,561 to 2,541 s each on 4 vCPUs (AMD EPYC).", "r²SCAN relaxation of the glass in the DFT code, 6 runs (102 atoms): 176 to 588 s each on 16 vCPUs (AMD EPYC).", "levels of the glass in the DFT code, once with HSE06 and twice with dielectric-dependent PBE0, 6 runs (102 atoms): 340 to 670 s each on 16 vCPUs (AMD EPYC).", "melt and quench of the insulator on the channel with PET-MAD, 10 runs (285 atoms): 932 to 2,369 s each on 16 vCPUs (AMD EPYC, Intel Xeon).", "r²SCAN relaxation of the stack in the DFT code, 10 runs (375 atoms): 422 to 1,216 s each on 16 vCPUs (AMD EPYC, Intel Xeon)."]}